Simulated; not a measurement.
{"formula": "Mn2CoAl", "space_group": "F-43m", "property": "plasma frequency and Fermi velocity", "method": {"name": "r²SCAN", "program": "The DFT code and BoltzTraP2 26.3.1", "known_error": "In our tests on 28 metals, its plasma frequencies missed the measured ones by 13% in the median and were mostly too high, most of all in the magnets Fe and FeSn, at 1.7 and 2.6 times the measured."}, "notes": ["BoltzTraP2 interpolated the bands from 145 irreducible k-points. The sums over the Fermi surface are at 300 K, without spin–orbit coupling. The plasma frequency is Drude's, unscreened. All electrons are taken to have one mean free path λ, which isn't calculated. Correlations that make electrons heavier are left out.", "These are the figures of the magnetic order that is given, and can change much with that order.", "The remaining notes are on the crystal's structure and ground state.", "A real form can lie above another if it is made at high pressure or temperature. DFT can also misrank two forms, as r²SCAN puts rutile above anatase, and hcp Co above bcc.", "r²SCAN puts the magnetic metals Cr, Fe and Co too low in energy beside many of their compounds, so one that has been made can seem unstable, most of all where that element is among its competing phases.", "r²SCAN can give a metal moments that are too large, or that the real one lacks, and can choose the wrong order.", "r²SCAN's large moments on Mn made several metals' volumes over 5% too large in our tests."], "caution": "Some of these results are doubtful; see the notes after them.", "values": {"plasma_frequency_eV": 1.07, "rms_fermi_velocity_1e5_m_per_s": 1.52, "resistivity_times_mean_free_path_1e-16_ohm_m2": 68.8, "spin_polarisation_of_current_percent": 72}, "structure": {"cell": {"a": 5.837}, "sites": [["Mn", "4a", 0, 0, 0], ["Mn", "4c", 0.25, 0.25, 0.25], ["Co", "4b", 0.5, 0.5, 0.5], ["Al", "4d", 0.75, 0.75, 0.75]], "relaxed_in": "r²SCAN", "starting_structure": "a calculated one from the Materials Project"}, "ground_state": {"method": "r²SCAN", "program": "dft", "energy_above_hull_meV_per_atom": 29, "magnetic_order": "ferrimagnetic"}, "notes_on_the_results": {"notes": ["The mean plasma frequency is 0.99 eV for the majority spin and 0.40 eV for the minority spin, which add in squares. In these sums the two spins have 0.20 and 0.03 states per eV and atom, with root-mean-square velocities of 1.51 and 1.56 × 10⁵ m/s. With one relaxation time, the current's spin polarisation is 72%, in favour of the majority spin.", "In this method it has few carriers, whose number rests on a slight overlap of the bands, so these figures are only rough.", "The remaining notes are on the crystal's structure and ground state.", "The crystal lies 29 meV per atom above another structure of this formula, one from our own calculations in space group Fm-3m."]}, "run_times": {"this_property": ["r²SCAN single point with band energies, 3 runs (4 atoms, 16×16×16 k-mesh, spin-polarised): from 29 s (bands at 145 k-points) to 36 s (bands at 320 k-points) on 4 vCPUs (AMD EPYC), summing to 97 s.", "BoltzTraP2, band interpolation and Boltzmann transport, 2 runs (4 atoms, 9 bands): 6 s (56 irreducible k-points) and 6 s (145 irreducible k-points) on 4 vCPUs (AMD EPYC).", "Together these used 7.3 vCPU-minutes."]}}